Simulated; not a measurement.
{"formula": "B8O", "space_group": "Cm", "property": "Seebeck coefficient against doping and temperature", "of": {"carriers": "holes"}, "method": {"name": "Boltzmann equation at a constant relaxation time, on r²SCAN's bands with spin–orbit coupling", "program": "The DFT code and BoltzTraP2 26.3.1", "known_error": "In our only tests with gaps over 1 eV in r²SCAN, on three oxides and TiCoSb, whose gaps reach 2.2 eV, it fell short of all 14 measured coefficients, typically by a third."}, "notes": ["BoltzTraP2 interpolated the bands from 438 k-points that symmetry leaves distinct, and misses further points near the edges by about 1 meV.", "Each mass is that of one parabolic band with as many holes and the same conductivity or Seebeck coefficient.", "The values without an axis are for grains of all orientations side by side. In so low a symmetry the axes are the conductivity's principal ones, which are found anew at each doping and temperature.", "While one sign of carrier conducts, the coefficient depends on how the relaxation time changes with energy, and not on its length. The second set of values has scattering in proportion to the density of states, which in doped crystals missed measurements by more, nearly always falling short, and sometimes had the wrong sign.", "Doping only moves the Fermi level in the static crystal's bands, which is crude at 10²¹ per cm³. Phonon drag and polarons are left out, and whether the crystal can be so doped or so heated isn't calculated.", "The remaining notes are on the crystal's structure and ground state.", "The gap in r²SCAN is typically 20 to 30% too narrow, by our tests."], "structure": {"cell": {"a": 8.77, "b": 5.301, "c": 9.117, "beta": 110.2}, "sites": [["B", "2a", 0, 0, 0], ["B", "2a", 0.0739, 0, 0.655], ["B", "2a", 0.2031, 0, 0.9864], ["B", "2a", 0.3724, 0, 0.1438], ["B", "2a", 0.4973, 0, 0.4758], ["B", "2a", 0.5792, 0, 0.1527], ["B", "2a", 0.7053, 0, 0.4829], ["B", "2a", 0.8664, 0, 0.6534], ["B", "4b", 0.0023, 0.2204, 0.2065], ["B", "4b", 0.0751, 0.2609, 0.9216], ["B", "4b", 0.0768, 0.2349, 0.4134], ["B", "4b", 0.2022, 0.1659, 0.8186], ["B", "4b", 0.2068, 0.3305, 0.3138], ["B", "4b", 0.3672, 0.3344, 0.8245], ["B", "4b", 0.3714, 0.1698, 0.3094], ["B", "4b", 0.4949, 0.2373, 0.7179], ["O", "2a", 0.1029, 0, 0.5047], ["O", "2a", 0.4654, 0, 0.6264], ["O", "2a", 0.6107, 0, 0.0067]], "relaxed_in": "r²SCAN", "starting_structure": "a calculated one from the Materials Project"}, "values": {"net_doping_per_cm3": [1e+18, 1e+19, 1e+20, 1e+21], "seebeck_coefficient_microvolt_per_K": {"300 K": [424, 232, 82, 80], "600 K": [542, 348, 188, 131], "900 K": [659, 463, 287, 168]}, "seebeck_coefficient_with_scattering_by_density_of_states_microvolt_per_K": {"300 K": [372, 184, 45, -12], "600 K": [461, 266, 90, -13], "900 K": [527, 330, 144, 18]}, "seebeck_coefficient_by_axis_microvolt_per_K": {"best conducting": {"300 K": [423, 231, 82, 89], "600 K": [547, 353, 198, 143], "900 K": [674, 479, 304, 180]}, "second": {"300 K": [426, 234, 83, 63], "600 K": [536, 341, 174, 107], "900 K": [635, 439, 260, 144]}, "third": {"300 K": [423, 231, 80, 74], "600 K": [539, 344, 183, 124], "900 K": [651, 455, 278, 160]}}, "conductivity_over_relaxation_time_1e18_per_ohm_m_s": {"300 K": [0.05, 0.49, 4.6, 35], "600 K": [0.045, 0.45, 4.2, 33], "900 K": [0.039, 0.39, 3.7, 31]}, "conductivity_over_relaxation_time_by_axis_1e18_per_ohm_m_s": {"best conducting": {"300 K": [0.073, 0.73, 6.7, 60], "600 K": [0.068, 0.67, 6.3, 57], "900 K": [0.061, 0.61, 5.9, 54]}, "second": {"300 K": [0.043, 0.43, 4.1, 25], "600 K": [0.039, 0.39, 3.6, 23], "900 K": [0.032, 0.31, 2.9, 21]}, "third": {"300 K": [0.032, 0.32, 3.0, 20], "600 K": [0.029, 0.29, 2.7, 19], "900 K": [0.025, 0.24, 2.3, 18]}}, "fermi_level_below_the_valence_band_top_eV": {"300 K": [-0.06, 0.0, 0.12, 0.33], "600 K": [-0.19, -0.06, 0.09, 0.3], "900 K": [-0.35, -0.17, 0.02, 0.26]}, "conductivity_mass_in_electron_masses": {"300 K": [0.57, 0.57, 0.61, 0.81], "600 K": [0.62, 0.62, 0.67, 0.86], "900 K": [0.72, 0.73, 0.76, 0.92]}, "seebeck_mass_in_electron_masses": {"300 K": [0.58, 0.58, 0.62, 2.8], "600 K": [0.73, 0.74, 0.93, 2.5], "900 K": [1.2, 1.2, 1.4, 2.4]}, "highest_power_factor_over_relaxation_time_1e10_W_per_m_K2_s": {"300 K": 22, "600 K": 56, "900 K": 87}, "doping_at_that_power_factor_per_cm3": {"300 K": 1e+21, "600 K": 1e+21, "900 K": 1e+21}, "seebeck_coefficient_at_that_power_factor_microvolt_per_K": {"300 K": 80, "600 K": 131, "900 K": 168}, "with_a_coefficient_of_at_least_100_microvolt_per_K": {"highest_power_factor_over_relaxation_time_1e10_W_per_m_K2_s": {"300 K": 3.3}, "doping_at_that_power_factor_per_cm3": {"300 K": 4e+19}, "seebeck_coefficient_at_that_power_factor_microvolt_per_K": {"300 K": 129}}, "gap_of_these_bands_eV": 2.45}, "ground_state": {"method": "r²SCAN", "program": "dft", "energy_above_hull_meV_per_atom": 20, "magnetic_order": "none"}, "notes_on_the_results": {"notes": ["The bands have a gap of 2.45 eV, against a gap of 2.45 eV without spin–orbit coupling.", "Within 0.3 eV of their top, the valence bands have maxima at the zone-boundary point k = (1, 0, 0) (one valley), at the zone-boundary point k = (0.5, 0.5, −0.5) (2 valleys, 0.27 eV lower) and at Γ (one valley, 0.30 eV lower). Here k is in the reciprocal axes of the conventional cell. Valleys with a barrier of under 15 meV between them count as one.", "The highest power factor is sought among the dopings of 10¹⁷ to 10²¹ per cm³ that give the coefficient the carriers' own sign, and leave the Fermi level within 0.5 eV of the gap. At 300, 600 and 900 K it is still rising at one of those limits. At 300 K its coefficient is under 100 μV/K in size, so the carriers' own conduction of heat would leave a poor thermoelectric."]}, "run_times": {"this_property": ["r²SCAN+SOC single point with band energies, 3 runs (27 atoms, 63 k-points): from 25 s (bands at 57 k-points) to 2.0 min (bands at 297 k-points) on 16 vCPUs, summing to 2.8 min.", "BoltzTraP2, band interpolation and Boltzmann transport (27 atoms, 16 bands, 438 irreducible k-points): 9 s on 4 vCPUs (AMD EPYC).", "BoltzTraP2, band interpolation and search for valleys (27 atoms, 16 bands, 438 irreducible k-points): 4 s on 4 vCPUs (AMD EPYC).", "Together these used 46 vCPU-minutes."]}}